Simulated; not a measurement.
{"fragment": "SiCl", "formula": "SiCl", "covered_by": "C*, 12 in the cell, or 8.9 a nm²", "face": "Mo₃Si(110)", "about": "Part of a network of reactions for the thermal atomic layer deposition of Mo3Si on itself. The slab was cut from the crystal at rev-vdW-DF2's lattice (a = 4.891 Å), and is 6.7 Å thick, with its lowest 44% of atoms held and Si outermost. In rev-vdW-DF2 it had the lowest surface energy of 15 endings of 5 low-index faces that aren't polar, each in its smallest cell, at chemical potentials midway between those of the film's equilibria with its two neighbouring solids. In rev-vdW-DF2's tests of this slab with Cl, CO and an adatom, a finer k-mesh than the energies' moved an energy of adsorption by up to 0.008 eV (0.5%), a wider cell (where the site was the same) by 0.005 eV (0.3%), and more held layers by 0.05 eV (3.1%), where the percentages are of those energies' mean size.", "method": "Plane-wave PAW DFT in our DFT code. rev-vdW-DF2 made the structures and vibrations, from starts that learned potentials proposed, and r²SCAN+rVV10, optB88-vdW and RPBE are single points on those structures. optB88-vdW is close kin to rev-vdW-DF2, so their agreement shows little. RPBE has no dispersion, so it binds large fragments too weakly, to the slab and to each other. A star marks what is adsorbed. Energies are electronic, with no zero-point energy unless they say so. PET-MAD ran with D3 dispersion. The slab is Mo48Si24, with its lowest 32 atoms held, in a cell of 1.35 nm² by 22.5 Å, with a dipole correction. Its k-mesh is 2×2 shifted for structures and 3×3 shifted for energies, which are extrapolated from a Gaussian smearing of 0.2 eV. Each energy had a search for lower electronic states. rev-vdW-DF2's also tested for a magnet, and the other methods have spin only where it found one. In a bond or a structure the slab's atoms are marked (s) and the layer's (l), and z is from the slab's highest atom under the layer alone. Atoms count as bonded within 1.22 times the sum of their covalent radii plus 0.1 Å, and hollows of different stacking aren't told apart. Wavenumbers are with the slab held still, so by the reduced mass the stretch of a bond to one of its atoms is too low, by up to about half where that atom is much the lighter. The layer is held still too, so the stretch of a heavy atom's bond to one of its light atoms can be several times too low. The layer's copies are spectators, and whatever the equation names is added to them. Every structure has that same count, which stay whole on the slab but are arranged anew, and its energy is taken against the layer alone, as its own search arranged it, which needn't be the lowest way. What is added can squeeze the spectators into the rest of a small cell, which can cost more than on a wide face at this coverage. Only a metal atom that is added, bare or in a complex, may bond to spectators, and not if one of its ligands is their like. Any other bond to one counts as another species, and so as another step. Whether such a layer would form, or last at a process's temperature, isn't tested here.", "the_layer_alone_in_rev-vdW-DF2": {"copies_by_their_bonds": {"C to 2 Mo and 2 Si": 6, "C to 3 Mo and 1 Si": 2, "C to 4 Mo and 1 Si": 2, "C to 5 Mo and 1 Si": 2}, "copies_under_a_slab_atom": 4, "it_rebuilds_the_face": "It moves atoms of the slab by up to about 1.6 Å."}, "known_errors": ["Against 9 binding energies of H, O and small molecules on Ru, Rh and Ir, derived from measurements, the mean absolute error was 0.33 eV (29% of the mean size) in rev-vdW-DF2, 0.49 (43%) in r²SCAN+rVV10, 0.33 (29%) in optB88-vdW and 0.29 (25%) in RPBE. In rev-vdW-DF2, all of them were too strong. RPBE's error is mostly that of NH₃ and two alkanes, which it binds too weakly or not at all. In rev-vdW-DF2, 7 differences between them of over 0.2 eV (0.61 on average) were 25% off, and 100% had the right sign. So rev-vdW-DF2 missed our pass mark (0.2 eV and 25%, with differences under 50% off and 85% right in sign). Trends between faces are barely tested. No measured case had a halogen, a precursor or a large ligand, or was on Mo or a compound.", "That check is of clean faces. Among spectators only two values were checked, water's binding among O on Ru and CO's barrier to burning among O on Rh (with 0.44 of a layer, against the measured 0.5), and the mean absolute error was 0.18 eV (20% of the mean size) in rev-vdW-DF2, 0.33 (37%) in r²SCAN+rVV10, 0.18 (21%) in optB88-vdW and 0.27 (30%) in RPBE. These are too few for a pass.", "A lower arrangement may exist. A fragment that is no step's reactant has seldom had such a start.", "Of 161 random states and tops on covered faces, a search twice as long from another seed found one lower by over 0.1 eV for 29 (18%), by 1.12 eV at most, and only a higher one for 25. It found one for 1 of the 2 that had none.", "In 14 random cases with no spin in the narrower cells, VASP's r²SCAN+rVV10 gave the saddles' heights over their two ends within 0.008 eV of this program's on average (1.0% of their mean size), and 0.04 eV at worst."], "search": "The learned potential PET-MAD relaxed 120 starts, and then 96 changes to the lowest. Some were set aside, as two spectators came within bonding distance (43 starts); it bonded to a spectator (38 starts); it broke up (4 starts); one of the slab's atoms left its site (1 start). Another learned potential relaxed the lowest again. DFT relaxed 5 of the proposed structures.", "reaction": "SiH4(g) + HCl(g) → SiCl* + 2.5 H2(g)", "its_energy_eV": {"covered": {"rev-vdW-DF2": -0.93, "r²SCAN+rVV10": -0.82, "optB88-vdW": -0.8, "RPBE": -0.38, "range": "0.55 eV, 75% of their mean size (0.13 eV without RPBE)", "signs": "agree"}, "clean": {"rev-vdW-DF2": -1.5, "r²SCAN+rVV10": -1.52, "optB88-vdW": -1.42, "RPBE": -1.09}}, "rise_from_the_clean_face_eV": {"rev-vdW-DF2": 0.57, "r²SCAN+rVV10": 0.7, "optB88-vdW": 0.62, "RPBE": 0.71, "range": "0.14 eV, 22% of their mean size (0.13 eV without RPBE)", "signs": "agree"}, "in_rev-vdW-DF2": {"bonded": "Si to 1 Mo and 3 Si", "bonded_on_the_clean_face": "Si to 2 Mo and 2 Si", "bonds_to_the_slab_Å": {"Si1–Si(s)": [2.33, 2.37, 2.79], "Si1–Mo(s)": [2.65]}, "own_bonds_Å": {"Si1–Cl2": 2.1}, "bader_charge_e": -0.12, "bader_charges_e": {"Si1": 0.62, "Cl2": -0.73}, "work_function_eV": {"the_layer_alone": 4.73, "with_it": 4.97}, "wavenumbers_cm-1": "51 66 158 185 341 492", "to_the_nearest_spectators_Å": ["Si1–C(l) 3.35", "Si1–C(l) 3.70", "Si1–C(l) 3.92"], "structure_Å": "Si1 0.00 0.00 0.24; Cl2 0.37 0.30 2.28; Mo(s) 1.45 1.01 -1.74; Si(s) -1.12 1.66 -0.96; Si(s) 2.33 -1.13 -0.79; Si(s) -0.35 -2.12 -0.74; C(l) 1.45 -2.77 -0.97; C(l) -1.30 3.41 -0.35; C(l) -1.77 -3.18 -1.22"}, "notes_on_the_results": {"doubts": ["SiCl*, with the layer, moves an atom of the slab by about 1.6 Å, so it doesn't simply lie on the face as that was cut."]}, "run_times": ["a search for a fragment's layers with the learned potential PET-MAD (92 atoms): 2,992 s on 16 vCPUs (AMD EPYC).", "anneals by molecular dynamics, and relaxations with a learned potential, and not DFT (84 atoms): 124 s on one shared H100.", "relaxations with a learned potential, and not DFT, 2 runs (84 to 86 atoms): 1 to 2 s each on one shared H100.", "rev-vdW-DF2 relaxation of a slab in our DFT code, 10 runs (84 to 86 atoms): 95 to 283 s each on 16 vCPUs (AMD EPYC, Intel Xeon).", "rev-vdW-DF2 single point on a slab in our DFT code, with a search for lower electronic states, 4 runs (84 to 86 atoms): 28 to 417 s each on 16 vCPUs (AMD EPYC, Intel Xeon).", "a search for a fragment's poses with the learned potential PET-MAD (74 atoms): 114 s on 16 vCPUs (AMD EPYC).", "a search for a fragment's poses among spectators with the learned potential PET-MAD (86 atoms): 809 s on 16 vCPUs (AMD EPYC).", "a search for spectators' places around a held fragment with the learned potential PET-MAD (86 atoms): 640 s on 16 vCPUs (Intel Xeon).", "r²SCAN+rVV10 single point on a slab in our DFT code, with a search for lower electronic states, 2 runs (84 to 86 atoms): 156 to 333 s each on 16 vCPUs (AMD EPYC, Intel Xeon).", "optB88-vdW single point on a slab in our DFT code, with a search for lower electronic states, 2 runs (84 to 86 atoms): 50 to 71 s each on 16 vCPUs (AMD EPYC).", "RPBE single point on a slab in our DFT code, with a search for lower electronic states, 2 runs (84 to 86 atoms): 69 to 152 s each on 16 vCPUs (Intel Xeon).", "rev-vdW-DF2 force constants of an adsorbate by finite differences in our DFT code (86 atoms): 203 s on 16 vCPUs (AMD EPYC)."]}